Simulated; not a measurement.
{"formula": "Ba4Sr3", "space_group": "I4/mmm", "property": "plasma frequency and Fermi velocity", "method": {"name": "r²SCAN", "program": "The DFT code and BoltzTraP2 26.3.1", "known_error": "In our tests on 28 metals, its plasma frequencies missed the measured ones by 13% in the median and were mostly too high, most of all in the magnets Fe and FeSn, at 1.7 and 2.6 times the measured."}, "notes": ["BoltzTraP2 interpolated the bands from 354 irreducible k-points. The sums over the Fermi surface are at 300 K, without spin–orbit coupling. The plasma frequency is Drude's, unscreened. All electrons are taken to have one mean free path λ, which isn't calculated. Correlations that make electrons heavier are left out.", "These are the figures of the magnetic order that is given, and can change much with that order."], "caution": "The crystal's structure or ground state is in some doubt; see the notes after the results.", "values": {"plasma_frequency_eV": 1.56, "rms_fermi_velocity_1e5_m_per_s": 3.12, "resistivity_times_mean_free_path_1e-16_ohm_m2": 68.9, "lowest_plasma_frequency_eV": 1.43, "highest_plasma_frequency_eV": 1.8, "resistivity_times_mean_free_path_along_best_axis_1e-16_ohm_m2": 55.4, "resistivity_times_mean_free_path_along_worst_axis_1e-16_ohm_m2": 78.5}, "structure": {"cell": {"a": 4.99, "c": 35.318}, "sites": [["Ba", "4e", 0, 0, 0.2885], ["Ba", "4e", 0, 0, 0.4296], ["Sr", "2a", 0, 0, 0], ["Sr", "4e", 0, 0, 0.141]], "relaxed_in": "r²SCAN", "starting_structure": "a calculated one from the Alexandria database"}, "ground_state": {"method": "r²SCAN", "program": "dft", "energy_above_hull_meV_per_atom": 0, "magnetic_order": "ferromagnetic"}, "notes_on_the_results": {"notes": ["The plasma frequency is 1.43 eV in the ab plane and 1.80 along c, with a root mean square of 1.56.", "The resistivity times λ is 78.5 × 10⁻¹⁶ Ω m² in the ab plane and 55.4 along c, with a harmonic mean of 68.9.", "The mean plasma frequency is 1.26 eV for the majority spin and 0.93 eV for the minority spin, which add in squares. In these sums the two spins have 0.37 and 0.23 states per eV and atom, with root-mean-square velocities of 3.21 and 2.96 × 10⁵ m/s. With one relaxation time, the current's spin polarisation is 30%, in favour of the majority spin.", "The remaining notes are on the crystal's structure and ground state.", "DFT often gives a metal weak moments that the real one lacks, so this one's may not be real."]}, "run_times": {"this_property": ["r²SCAN single point with band energies, 7 runs (7 atoms, 200 k-points, spin-polarised): from 25 s (bands at 30 k-points) to 53 s (bands at 320 k-points) on 16 vCPUs (AMD EPYC), summing to 4.6 min.", "BoltzTraP2, band interpolation and Boltzmann transport, 4 runs (7 atoms): from 3 s (19 bands, 30 irreducible k-points) to 6 s (20 bands, 354 irreducible k-points) on 4 vCPUs (AMD EPYC), summing to 17 s.", "Together these used 74 vCPU-minutes."]}}